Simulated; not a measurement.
{"formula": "Sr3Cu3Zn2", "space_group": "Cmcm", "property": "relaxed structure and formation energy", "method": {"name": "r²SCAN", "program": "dft", "known_error": "On alloys and other crystals with few anions or none in our tests, it missed measured formation enthalpies by 0.05 eV per atom and volumes by 1.5% on average. Its competing phases and elements may have used any of our builds. Put on one zero, their energies agreed within 0.13 meV per atom in nine of ten, but about one magnetic run in fifty ended in another state."}, "notes": ["The hull is built from a list of measured and predicted phases of these elements, in the same method. Most of those were relaxed by a learned potential and then loosely by DFT, which in a few left the potential's cell as it was.", "In our tests the cohesive energies of 22 transition metals missed by 0.4 eV per atom on average, and a compound carries its elements' errors in proportion.", "The states at the Fermi level are averaged over about 0.1 eV.", "A label such as Sr1 counts that element's sites, in the structure's order.", "The formation energy is relative to fcc Sr (ferromagnetic in r²SCAN, unlike the real metal; the moments lower that metal by about 8 meV per Sr atom), fcc Cu and hcp Zn.", "Our list of phases has no other structure of this formula, so none was compared."], "structure": {"cell": {"a": 4.388, "b": 11.374, "c": 15.931}, "sites": [["Sr", "4c", 0, 0.0691, 0.25], ["Sr", "8f", 0, 0.3624, 0.0925], ["Cu", "4c", 0, 0.7657, 0.25], ["Cu", "8f", 0, 0.079, 0.0526], ["Zn", "8f", 0, 0.3484, 0.6132]], "relaxed_in": "r²SCAN", "before_relaxation": {"source": "a calculated one from the Alexandria database", "space_group": "Cmcm", "cell": {"a": 4.438, "b": 11.414, "c": 15.94}, "sites": [["Sr", "4c", 0, 0.0821, 0.25], ["Sr", "8f", 0, 0.3716, 0.0951], ["Cu", "4c", 0, 0.7805, 0.25], ["Cu", "8f", 0, 0.085, 0.0502], ["Zn", "8f", 0, 0.3371, 0.6104]]}}, "values": {"formation_energy_eV_per_atom": -0.1, "energy_above_hull_meV_per_atom": 50, "cohesive_energy_eV_per_atom": 2.6, "band_gap_eV": 0.0, "states_at_fermi_level_per_eV_per_atom": 0.56, "unenhanced_sommerfeld_coefficient_mJ_per_K2_per_mol_of_atoms": 1.31, "density_g_per_cm3": 4.88, "volume_Å3_per_atom": 24.85, "magnetic_order": "none", "dimensions_of_bonding": 3, "is_polar": false, "nearest_neighbours_Å": {"Cu–Cu": 2.46, "Cu–Zn": 2.54, "Sr–Cu": 3.13}, "neighbours": {"Sr1": "5 Cu (2 at 3.13, 2 at 3.15 and 1 at 3.45 Å), 4 Zn at 3.23 Å and 6 Sr (4 at 4.08 and 2 at 4.17 Å)", "Sr2": "7 Cu at 3.26 to 3.51 Å, 4 Zn (2 at 3.27, 1 at 3.28 and 1 at 3.31 Å) and 4 Sr (2 at 4.08, 1 at 4.17 and 1 at 4.30 Å)", "Cu1": "2 Zn at 2.54 Å (118° apart) and 7 Sr (2 at 3.13, 1 at 3.45 and 4 at 3.51 Å)", "Cu2": "1 Cu at 2.46 Å, 2 Zn at 2.54 Å and 6 Sr at 3.15 to 3.36 Å", "Zn": "3 Cu at 2.54 Å and 6 Sr at 3.23 to 3.31 Å"}, "lowest_mixture_of_other_formulas": [{"formula": "SrCu2Zn", "space_group": "R-3m", "share_of_atoms": 0.5, "formation_energy_eV_per_atom": -0.161, "structure_is_from": "OQMD"}, {"formula": "SrCu", "space_group": "P6_3/mmc", "share_of_atoms": 0.25, "formation_energy_eV_per_atom": -0.076, "structure_is_from": "the Materials Project"}, {"formula": "SrZn", "space_group": "Pnma", "share_of_atoms": 0.25, "formation_energy_eV_per_atom": -0.201, "structure_is_from": "the Materials Project"}], "energy_above_that_mixture_meV_per_atom": 50}, "notes_on_the_results": {"notes": ["DFT reaches this structure both by itself and after a learned potential has taken the relaxation's first steps. No distortion of lower symmetry was looked for, except any that an order of spins or orbitals brings, so the crystal may be unstable against one.", "The relaxed crystal is itself among the listed phases, one from Alexandria.", "No lower state came from starting with parallel spins."]}, "run_times": {"relaxation_and_ground_state": ["The learned potential PET-MAD, first guess at the structure, which DFT may not use (16 atoms): 15 s on 4 vCPUs (AMD EPYC).", "r²SCAN single point, 3 runs (16 atoms): from 56 s (96 k-points, light settings) to 4.4 min (24 k-points, spin-polarised) on 4 vCPUs (Intel Xeon), summing to 7.3 min.", "r²SCAN single point, 3 runs (16 atoms): from 11 s (96 k-points, spin-polarised, light settings) to 28 s (288 k-points) on 16 vCPUs, summing to 67 s.", "r²SCAN relaxation, 3 runs (16 atoms, 4 steps): from 9 s (40 k-points) to 25 s (288 k-points) on 16 vCPUs (AMD EPYC), summing to 48 s.", "r²SCAN single point with band energies (16 atoms, 120 k-points, bands at 130 k-points): 20 s on 16 vCPUs (AMD EPYC).", "Together these used 66 vCPU-minutes."]}}